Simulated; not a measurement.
{"formula": "Ba2Sc2O5", "space_group": "Pnma", "property": "Bader charges", "method": {"name": "r²SCAN, with Bader's analysis of the density", "program": "our DFT code", "known_error": "In our tests on over 100 crystals, our DFT code's and VASP's mean charges of an element differed by 0.01 e in the median, and by about 0.3 e at most, in perchlorates, where our DFT code's match a calculation with all the electrons."}, "notes": ["Sites are numbered by element in the order of the structure's list, and are given only where an element's atoms differ by 0.05 e or more.", "A Bader charge is not an oxidation state: in a salt it's usually smaller, and in an alloy it also counts how the atoms share the space.", "Our own script averages the atoms' charges, and gives any maximum of the density on a bond between two like atoms of a non-metal or metalloid to those atoms.", "The remaining notes are on the crystal's structure and ground state.", "The gap in r²SCAN is typically 20 to 30% too narrow, by our tests."], "caution": "The crystal's structure or ground state is in some doubt; see the notes after the results.", "structure": {"cell": {"a": 5.934, "b": 16.324, "c": 6.063}, "sites": [["Ba", "8d", 0.0025, 0.109, 0.4863], ["Sc", "4a", 0, 0, 0], ["Sc", "4c", 0.0307, 0.25, 0.9324], ["O", "4c", 0.3506, 0.25, 0.8426], ["O", "8d", 0.0094, 0.6372, 0.9509], ["O", "8d", 0.2481, 0.0076, 0.7478]], "relaxed_in": "r²SCAN", "starting_structure": "a calculated one from the Alexandria database"}, "values": {"mean_charges_e": {"Ba": 1.53, "Sc": 2.02, "O": -1.42}, "charges_of_unlike_sites_e": {"Sc1": 2.07, "Sc2": 1.97}, "mean_basin_volumes_Å3": {"Ba": 23.6, "Sc": 9.6, "O": 16.1}}, "ground_state": {"method": "r²SCAN", "program": "our DFT code", "energy_above_hull_meV_per_atom": 33, "magnetic_order": "none"}, "notes_on_the_results": {"notes": ["The remaining notes are on the crystal's structure and ground state.", "Another structure of this formula, one from the Materials Project in space group Pbam, lies 15 meV per atom below the crystal."]}, "run_times": {"this_property": ["Our DFT code, r²SCAN single point with Bader charges (36 atoms, 72 k-points): 20 s on 16 vCPUs (AMD EPYC)."]}}